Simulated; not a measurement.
{"formula": "YCo2", "space_group": "P6/mmm", "property": "magnetic ground state among collinear orders", "method": {"name": "r²SCAN", "program": "dft", "known_error": "On metals of V to Ni other than oxides and halides in our tests, it told rightly whether a magnet has a net moment or is an antiferromagnet in 82 of 96, made strong magnets' net moments 14% too large on average, and gave moments to 13 of 22 that have no magnetic order. Its competing phases and elements may have used any of our builds. Put on one zero, their energies agreed within 0.13 meV per atom in nine of ten, but about one magnetic run in fifty ended in another state."}, "notes": ["The moments are spins alone, and a site's is that within a sphere whose radius is about 0.4 of its atom's shortest bond.", "r²SCAN puts the magnetic metals Cr, Fe and Co too low in energy beside many of their compounds, so one that has been made can seem unstable, most of all where that element is among its competing phases.", "Plain r²SCAN's moments in the antiferromagnetic metals that we tested were about right where the measured ones are large, but 1 to 2 μB too high where those are about 2 μB or less. Plain r²SCAN also gives moments, small or large, to many metals that have no magnetic order."], "caution": "Some of these results are doubtful; see the notes after them.", "structure": {"cell": {"a": 3.881, "c": 4.041}, "sites": [["Y", "1a", 0, 0, 0], ["Co", "2d", "1/3", "2/3", 0.5]], "relaxed_in": "r²SCAN", "starting_structure": "a calculated one from the Alexandria database"}, "values": {"magnetic_order": "antiferromagnetic", "kind_of_order_is_decided_in_this_method": true, "net_moment_μB_per_formula_unit": 0.0, "site_moments_μB": {"Co": [1.65, -1.65]}, "list_of_orders": [{"order": "the ground state's order (spins opposed in none of the Co–Co pairs at 2.21 Å and all at 4.14 Å)", "energy_meV_per_magnetic_atom": -46}, {"order": "parallel spins", "energy_meV_per_magnetic_atom": 0}, {"order": "spins opposed in 1/3 of the Co–Co pairs at 2.21 Å and none at 4.14 Å (1.3 μB on Co)", "energy_meV_per_magnetic_atom": 134}, {"order": "spins opposed in 1/3 of the Co–Co pairs at 2.21 Å and all at 4.14 Å (1.3 μB on Co)", "energy_meV_per_magnetic_atom": 145}]}, "measured": ["Measured on YCo2 (amorphous): saturation moment per atom 1.07 μB (per Co atom, extrapolated to 0 K).", "Measured on YCo2 (amorphous): saturation moment per atom 1.07 μB (approximate, moment per Co atom)."], "ground_state": {"method": "r²SCAN", "program": "dft", "energy_above_hull_meV_per_atom": 23}, "notes_on_the_results": {"notes": ["By their coarse meshes of k-points, the list's energies can be several meV off.", "Spins are parallel out to 3.88 Å, and opposed in all of the Co–Co pairs at 4.04 Å and in none at 4.48 Å. The spins form alternating (001) layers, 4.0 Å apart.", "This is the lowest state found from nine collinear starts. The list's distances and energies, per Co, are from rougher runs with fewer k-points, on the structure relaxed from parallel spins. With the two compared states relaxed and with the full k-points, this state lies 54 meV per Co below parallel spins. The list leaves out further states, from +192 up."]}}